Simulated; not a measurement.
{"formula": "InAs", "space_group": "F-43m", "property": "Seebeck coefficient against doping and temperature", "of": {"carriers": "holes"}, "method": {"name": "Boltzmann equation at a constant relaxation time, on HSE06's bands with spin–orbit coupling, as our own script fitted them to its levels and r²SCAN's", "program": "The DFT code and BoltzTraP2 26.3.1", "known_error": "In our tests on five undoped semimetals at 300 K, it had the wrong sign in two, and missed the measured coefficients by 8 to 79 μV/K, while it gave another, Fe₂VAl, a false gap of about 1 eV. In our tests on 16 doped crystals with gaps under 1 eV in r²SCAN, it missed 66 measured coefficients by 20 μV/K in the median, and nine in ten by under 70."}, "notes": ["BoltzTraP2 interpolated the bands from 92 k-points that symmetry leaves distinct, and misses further points near the edges by about 2 meV.", "The undoped values hang on the gap, and the coefficient above all on the assumption that electrons and holes have the same relaxation time. At 300 K they hold only for a perfect crystal, since a real one's defects can outnumber so few carriers.", "Each mass is that of one parabolic band with as many holes and the same conductivity or Seebeck coefficient. Those are of the holes alone, and count the undoped crystal's own among them.", "While one sign of carrier conducts, the coefficient depends on how the relaxation time changes with energy, and not on its length. The second set of values has scattering in proportion to the density of states, which in doped crystals missed measurements by more, nearly always falling short, and sometimes had the wrong sign.", "Doping only moves the Fermi level in the static crystal's bands, which is crude at 10²¹ per cm³. Phonon drag and polarons are left out, and whether the crystal can be so doped or so heated isn't calculated."], "caution": "Some of these results are doubtful; see the notes after them.", "structure": {"cell": {"a": 6.083}, "sites": [["In", "4a", 0, 0, 0], ["As", "4c", 0.25, 0.25, 0.25]], "relaxed_in": "r²SCAN+rVV10", "starting_structure": "a measured one from the Crystallography Open Database"}, "values": {"net_doping_per_cm3": [1e+18, 1e+19, 1e+20, 1e+21], "seebeck_coefficient_microvolt_per_K": {"300 K": [436, 244, 95, 38], "600 K": [299, 345, 174, 73], "900 K": [-82, 340, 234, 105]}, "seebeck_coefficient_with_scattering_by_density_of_states_microvolt_per_K": {"300 K": [364, 188, 51, 17], "600 K": [-342, 40, 104, 34], "900 K": [-171, -263, 80, 51]}, "conductivity_over_relaxation_time_1e18_per_ohm_m_s": {"300 K": [0.063, 0.63, 5.8, 49], "600 K": [0.08, 0.58, 5.6, 50], "900 K": [0.41, 0.61, 5.4, 49]}, "undoped_seebeck_coefficient_microvolt_per_K": {"300 K": -447, "600 K": -218, "900 K": -147}, "undoped_seebeck_coefficient_with_scattering_by_density_of_states_microvolt_per_K": {"300 K": -484, "600 K": -216, "900 K": -138}, "undoped_conductivity_over_relaxation_time_1e18_per_ohm_m_s": {"300 K": 0.0022, "600 K": 0.12, "900 K": 0.55}, "undoped_carriers_of_each_sign_per_cm3": {"300 K": 2200000000000000.0, "600 K": 1.6e+17, "900 K": 9.1e+17}, "fermi_level_below_the_valence_band_top_eV": {"300 K": [-0.06, 0.0, 0.11, 0.39], "600 K": [-0.19, -0.07, 0.08, 0.38], "900 K": [-0.31, -0.16, 0.04, 0.36]}, "conductivity_mass_in_electron_masses": {"300 K": [0.44, 0.45, 0.49, 0.57], "600 K": [0.48, 0.48, 0.51, 0.57], "900 K": [0.51, 0.51, 0.53, 0.57]}, "seebeck_mass_in_electron_masses": {"300 K": [0.64, 0.65, 0.73, 1.3], "600 K": [0.74, 0.75, 0.82, 1.3], "900 K": [0.86, 0.87, 0.93, 1.3]}, "highest_power_factor_over_relaxation_time_1e10_W_per_m_K2_s": {"300 K": 7.2, "600 K": 27, "900 K": 54}, "doping_at_that_power_factor_per_cm3": {"300 K": 1e+21, "600 K": 1e+21, "900 K": 1e+21}, "seebeck_coefficient_at_that_power_factor_microvolt_per_K": {"300 K": 38, "600 K": 73, "900 K": 105}, "with_a_coefficient_of_at_least_100_microvolt_per_K": {"highest_power_factor_over_relaxation_time_1e10_W_per_m_K2_s": {"300 K": 5.2, "600 K": 22}, "doping_at_that_power_factor_per_cm3": {"300 K": 9e+19, "600 K": 4e+20}, "seebeck_coefficient_at_that_power_factor_microvolt_per_K": {"300 K": 101, "600 K": 101}}, "gap_of_these_bands_eV": 0.32}, "ground_state": {"method": "r²SCAN+rVV10", "program": "dft", "energy_above_hull_meV_per_atom": 0, "magnetic_order": "none"}, "notes_on_the_results": {"notes": ["The bands are r²SCAN's, corrected by a fit to HSE06's own levels at 73 k-points. Near the edges the fit misses a point that is left out of it by about 9 meV, on average.", "The bands have a gap of 0.32 eV, against a gap of 0.05 eV in r²SCAN with spin–orbit coupling.", "Within 0.3 eV of their top, the valence bands have maxima at Γ (one valley, shared by 2 bands).", "The undoped crystal's own electrons and holes change the coefficient by 10 μV/K or more up to 10¹⁸ per cm³ at 600 K and up to 10¹⁹ at 900 K, and the second set's often at heavier doping and lower temperature too. Those values, of which some even have their sign reversed, hang on the gap, and on giving electrons and holes the same relaxation time.", "The highest power factor is sought among the dopings of 10¹⁷ to 10²¹ per cm³ that give the coefficient the carriers' own sign, and leave the Fermi level within 0.5 eV of the gap. At 300, 600 and 900 K it is still rising at one of those limits. At 300 and 600 K its coefficient is under 100 μV/K in size, so the carriers' own conduction of heat would leave a poor thermoelectric.", "The remaining notes are on the crystal's structure and ground state.", "In r²SCAN+rVV10, a gap as narrow as this crystal's is often half the real one, or less."]}, "run_times": {"this_property": ["r²SCAN single point, 2 runs (2 atoms): 3 s (6×6×6 k-mesh) and 4 s (9×9×9 k-mesh) on 4 vCPUs (Intel Xeon).", "r²SCAN single point with band energies, 3 runs (2 atoms, 7×7×7 k-mesh): from 3 s (bands at 2 k-points) to 7 s (bands at 83 k-points) on 4 vCPUs (Intel Xeon), summing to 14 s.", "r²SCAN+SOC single point with band energies, 6 runs (2 atoms, 7×7×7 k-mesh): from 6 s (bands at 5 k-points) to 12 s (bands at 52 k-points) on 4 vCPUs, summing to 50 s.", "Gaussian-process model of a hybrid's correction to the bands, 4 runs: 1 s each on 4 vCPUs (AMD EPYC), summing to 4 s.", "HSE06+SOC single point with band energies, 3 runs (2 atoms, 5×5×5 k-mesh, light settings): from 1.7 min (bands at 15 k-points) to 2.6 min (bands at 28 k-points) on 16 vCPUs, summing to 6.2 min.", "BoltzTraP2, band interpolation and Boltzmann transport (2 atoms, 8 bands, 92 irreducible k-points): 15 s on 4 vCPUs (AMD EPYC).", "BoltzTraP2, band interpolation and search for valleys (2 atoms, 8 bands, 92 irreducible k-points): 25 s on 4 vCPUs (AMD EPYC).", "Together these used 1.8 vCPU-hours."]}}